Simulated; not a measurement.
{"formula": "Zr6InAl", "space_group": "Pm-3", "property": "optical response and colour of a metal", "method": {"name": "r²SCAN", "program": "dft", "known_error": "In our tests on 21 metals, its reflectance near 633 nm missed the measured one by 4 percentage points in the median, but by 19 to 28 in copper, TiN and AuAl₂, and in an earlier test by 38 in VN."}, "notes": ["The spectrum is that of independent particles, without local fields or spin–orbit coupling. The free electrons' damping isn't calculated, but taken as 0.1 eV. The transitions between bands are smeared by 0.1 eV, and their lifetimes, which would smooth peaks and dips, are left out.", "A reflectance is a flat surface's at normal incidence, and the colour is that of its mirror reflection in daylight. They and ε are means over polarisations. The film is free-standing and has that mean ε, and the sunlight is AM1.5G. The sphere is far smaller than the wavelength, and a value for a range is a mean over photon energy.", "The lowest plasmon is taken as the first energy at which ε₁ rises through zero with an ε₂ under 2, or under 5 if that zero is sharp. The strongest peak of energy loss can lie far higher. Over 8 eV ε₁ often grazes zero, so the plasmon can be many eV wide, and another zero could have counted. Its energy hasn't been tested against measurement."], "structure": {"cell": {"a": 5.595}, "sites": [["Zr", "6f", 0.2526, 0, 0.5], ["In", "1a", 0, 0, 0], ["Al", "1b", 0.5, 0.5, 0.5]], "relaxed_in": "r²SCAN", "starting_structure": "a calculated one from the Alexandria database"}, "values": {"unscreened_plasma_energy_of_free_electrons_eV": 3.43, "lowest_plasmon_eV": 15.79, "interband_onset_eV": null, "reflectance_percent": {"450 nm": 62, "550 nm": 59, "633 nm": 62, "650 nm": 62}, "permittivity_at_633_nm": {"ε1": -6.9, "ε2": 23}, "interband_ε2": {"0.5 eV": 118, "0.75 eV": 66, "1 eV": 50, "1.25 eV": 43, "1.5 eV": 27, "2 eV": 23, "3 eV": 11, "5 eV": 7.0}, "plasmonic_quality_−ε1/ε2_at_633_nm": 0.3, "colour_CIELAB": {"L*": 82, "a*": 2, "b*": -1, "C*": 2}, "sunlight_absorbed_by_an_opaque_piece_percent": 34, "daylight_through_a_10_nm_film_percent": 21, "absorption_of_a_small_sphere_in_water_um2_per_um3": {"400 to 700 nm": 16, "700 to 1350 nm": 4.1}, "mean_interband_ε2_from_800_to_2500_nm": 57}, "ground_state": {"method": "r²SCAN", "program": "dft", "energy_above_hull_meV_per_atom": 37, "magnetic_order": "none"}, "notes_on_the_results": {"notes": ["The mean ε₁ first rises through zero at 5.23 eV, but with an ε₂ of 6.4 that is too damped to count as a plasmon. The lowest zero that is sharp, or has little loss, is the plasmon at 15.79 eV.", "Up to 8 eV, the mean ε₂ of the transitions between bands has a local peak of 8.2 at 6.0 eV. It is already over 1 at 0.3 eV, the lowest energy that is looked at, so no onset is given. A clear window, in which it stays under 1 just above the plasmon, is looked for only where the plasmon lies under 5 eV.", "The absorption of a small sphere of it in water has no strong, clear peak between 0.5 and 5 eV, but rises to 65 μm² per μm³ by 5 eV. The sphere's plasmon needs ε₁ near −3.5 and a small ε₂.", "The remaining notes are on the crystal's structure and ground state.", "The crystal lies 37 meV per atom above another structure of this formula, one from Alexandria in space group P4/mmm."]}, "run_times": {"this_property": ["r²SCAN single point with independent-particle optics (8 atoms, 432 k-points, 127 bands, k·p interpolation between the k-points): 42 s on 4 vCPUs (AMD EPYC)."]}}